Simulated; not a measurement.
{"stack_from_the_bottom_up": "Si-terminated CoSi2(111) | one sheet of graphene | Si-terminated CoSi2(111)", "subject": "The electrical resistance and the adhesion of a thin crystalline layer between two conductors, as at the floor of a via in a chip's wiring.", "series": ["Conductors on both sides of one sheet of graphene (what changes is the conductor, and with it the match of the lattices)", "Liners between two crystals of Si-terminated CoSi2(111) (what changes is the liner, which is one sheet, a film of about 1 nm, or a few such films)"], "method": {"structure": "Plane-wave PAW r²SCAN+rVV10 in our DFT code, at 0 K, with a smooth cutoff centred on 510 eV and no spin–orbit coupling. The slab has 86 atoms and 37 Å², with vacuum beyond it and a dipole correction. Its crystals share one plane lattice, at which each bulk was relaxed along the normal. Each lead's outer planes keep that bulk's spacing, and the upper ones move as one block. The rest was relaxed with 22 k-points in the plane and 0.2 eV of Gaussian smearing, without spin.", "search": "The learned potentials PET-MAD-XS and PET-MAD proposed forms, in 450 relaxations and short anneals. Those varied each crystal's translation and twin, and the number of each lead's atoms at its face (by whole formula units), which come from or go to its bulk. 2 of 2 independent searches ended within 0.01 J/m² of PET-MAD's lowest. r²SCAN+rVV10 relaxed 3 forms, and the lowest that kept both leads' crystals whole is given. The faces, their terminations and orientation, and the repeat were chosen, and not searched. The interfaces were kept sharp, so mixing and reaction weren't tried.", "resistance": "Landauer transmission at zero bias between two semi-infinite perfect crystals, from plane-wave PAW DFT in our DFT code, in r²SCAN, PBEsol and LAK (the meta-GGA of Lebeda, Aschebrock and Kümmel), all on one structure. The junction's potential comes from a slab of 140 atoms, with about 15 Å or more of each crystal, k-points that span 38 Å or more, a Gaussian smearing of 0.1 eV and no search for lower electronic states. Each crystal's potential comes from a bulk run of its own. The plane waves fade out smoothly around 510 eV in r²SCAN, 390 eV in PBEsol and 570 eV in LAK. The conductance per area, G, is averaged over the electrons' energies at 300 K, with the atoms at rest, and is summed over 3,120 inequivalent k-points in r²SCAN, which the program refined. With G₁ and G₂ the perfect crystals' ballistic conductances, the specific resistance is 1/G − (1/G₁ + 1/G₂)/2, a formula that takes the arriving electrons' directions to be randomised. 1 fΩ m² is 10⁻¹⁵ Ω m².", "adhesion": "The work of adhesion parts two materials. A bare lead is left with a perfect, pure face, for which any atoms come from or go to its bulk, and a film stays on its other side. The stack has the same layers from both ends, so only its upper side was parted. Each half keeps the stack's plane lattice, and was shaken and relaxed by r²SCAN+rVV10, with no search for reconstructions. The energies are single points with 48 k-points and 0.15 eV of smearing, extrapolated to none, each with a search for lower electronic states, which tries other magnetic orders in r²SCAN+rVV10 only. rev-vdW-DF2 and vdW-DF-cx use r²SCAN+rVV10's structures, scaled evenly to their own mean volume of the two leads."}, "checks_and_errors": {"resistance": "This method missed its lab check. On sharp joins of 27 pairs of elemental metals, the main method differed from the resistances measured in cold, mostly sputtered multilayers by a factor of 1.8 on average, with 16 too high, and several off by over threefold. A magnet counted by a quarter of the sum of its two spins' resistances. Without the 4 pairs that mix most in those samples the mean factor was 1.6. Where two pairs' measurements differ by over 75%, it ordered them rightly 83% of the time. Through a layer of h-BN it was many orders of magnitude under the one measurement, whose transferred sheet may not have been in clean contact. We found no usable measurement for a conducting liner, a residue or a compound's join. As a second code, SIESTA with TBtrans repeated 88 of our smaller junctions in PBEsol, on the same structures and by the same formula. Of those, 53 had a liner or residue, and 81 were drawn at random. It gave no result on 2 more. It hadn't finished 2 more. Our DFT code's whole resistance differed from SIESTA's by a median 1.9%, and by at most 17%.", "adhesion": "Works of adhesion missed our lab check, on 12 similar pairs, nearly all with Cu. Clean cells at 0 K differed from the measurements, most of which were made hot, by 99% of their size on average (10 too high).", "our_tests_of_these_stacks": "In 12 stacks, longer leads with refined k-points moved the resistance by under 4%, but by 9% through graphene. In eight, denser k-points moved the work by under 1%. Relaxing 4 Å more of each lead moved the work by up to 3%, and the resistance by up to 4% in six joins and by 5, 9 and 21% through three crystalline films. In 11 such stacks drawn at random, a search of twice the effort from another seed found a form over 0.01 J/m² lower once, by 0.08 J/m². The match matters more: Mo(001) | TiN(001) | Mo(001) had about three times the resistance and twice the adhesion with Mo[100] along TiN[110], atom for atom, as with their cube axes aligned, at 8:9 cells. ", "limits": "The film has no vacancies or grain boundaries, and its atoms are at rest, so it lacks a real film's own resistivity, and its resistance needn't rise with its thickness. A real liner is often amorphous, off its formula or oxidised. A small repeat has no widely spaced misfit dislocations, and fixes the crystals' orientation and strain."}, "layers_in_r²SCAN+rVV10": {"lower CoSi2": {"crystal": "fluorite", "surface_cells": 3, "principal_strains_in_the_plane_percent": [0.0, 0.0], "strain_along_the_normal_percent": 0.0}, "graphene": {"crystal": "graphene", "surface_cells": 7, "principal_strains_in_the_plane_percent": [0.0, 0.0], "height_from_its_lowest_atom_to_its_highest_A": 0.01, "mean_and_largest_distance_of_an_atom_from_its_crystal's_site_A": [0.0, 0.01], "least_angle_between_its_closest_rows_(zigzag_in_the_sheet)_and_those_of_the_crystal_below_deg": 11}, "upper CoSi2": {"crystal": "fluorite", "surface_cells": 3, "principal_strains_in_the_plane_percent": [0.0, 0.0], "strain_along_the_normal_percent": 0.0, "least_angle_between_its_closest_rows_(zigzag_in_the_sheet)_and_those_of_the_crystal_below_deg": 11, "orientation": "the lower lead's"}, "atoms_added_to_the_lower_and_the_upper_lead's_perfect_face": [0, 0]}, "resistance": {"by_method": {"r²SCAN": {"specific_resistance_fOhm_m2": 27.3, "conductance_per_fOhm_m2": 0.03507, "perfect_crystal's_ballistic_conductance_per_fOhm_m2": 0.829, "percent_of_channels_reflected": 95.8, "program's_estimate_of_the_k_sum's_error_in_the_conductance_percent": 1.0}, "PBEsol": {"specific_resistance_fOhm_m2": 22.9, "conductance_per_fOhm_m2": 0.04153, "perfect_crystal's_ballistic_conductance_per_fOhm_m2": 0.836, "percent_of_channels_reflected": 95.0, "program's_estimate_of_the_k_sum's_error_in_the_conductance_percent": 0.9}, "LAK": {"specific_resistance_fOhm_m2": 30.8, "conductance_per_fOhm_m2": 0.03121, "perfect_crystal's_ballistic_conductance_per_fOhm_m2": 0.822, "percent_of_channels_reflected": 96.2, "program's_estimate_of_the_k_sum's_error_in_the_conductance_percent": 1.0}}, "range_across_methods_as_percent_of_their_mean": 29.4, "what_it_adds_to_a_via_of_10_by_10_nm_in_r²SCAN_ohm": 273}, "adhesion": {"graphene | upper CoSi2": {"work_of_adhesion_J_m2": {"r²SCAN+rVV10": 0.4, "rev-vdW-DF2": 0.35, "vdW-DF-cx": 0.39}, "work_functions_of_the_parted_faces_in_r²SCAN+rVV10_eV": {"lower half": 4.58, "upper half": 5.22}}}, "with_copper_for_comparison": {"Cu(111) | one sheet of graphene | Cu(111)": {"specific_resistance_fOhm_m2": {"r²SCAN": 21.9, "PBEsol": 17.9, "LAK": 26.0}, "work_of_adhesion_J_m2": {"r²SCAN+rVV10": 0.52, "rev-vdW-DF2": 0.4, "vdW-DF-cx": 0.48}}}, "bonds_and_charges_in_r²SCAN+rVV10": {"lower CoSi2 | graphene": {"spacing_of_the_two_first_layers_A": 3.38, "their_ranges_of_heights_A": [0.0, 0.01], "pairs_of_the_two_materials": {"Si-C": {"shortest_A": 3.41}}, "atoms_at_the_interface": {"lower CoSi2": {"Si": {"atoms": 3, "mean_bader_charge_e": 0.42}}, "graphene": {"C": {"atoms": 14, "mean_bader_charge_e": 0.0}}}}, "graphene | upper CoSi2": {"spacing_of_the_two_first_layers_A": 3.38, "their_ranges_of_heights_A": [0.01, 0.01], "pairs_of_the_two_materials": {"C-Si": {"shortest_A": 3.39}}, "atoms_at_the_interface": {"graphene": {"C": {"atoms": 14, "mean_bader_charge_e": 0.0}}, "upper CoSi2": {"Si": {"atoms": 3, "mean_bader_charge_e": 0.42}}}}, "the leads' deeper relaxed planes": {"lower CoSi2": {"Si": {"atoms": 9, "mean_bader_charge_e": 0.61}, "Co": {"atoms": 3, "mean_bader_charge_e": -1.22}}, "upper CoSi2": {"Si": {"atoms": 9, "mean_bader_charge_e": 0.62}, "Co": {"atoms": 3, "mean_bader_charge_e": -1.22}}}, "net_bader_charge_e_per_nm2": {"lower CoSi2": 0.0, "graphene": -0.1, "upper CoSi2": 0.0}}, "structure": {"about": "The relaxed slab. Its first 18 atoms and its next 18 are perfect crystal, which the lower and the upper lead continue.", "cell_A": [[6.4976, 0.0, 0.0], [-3.2488, 5.6271, 0.0], [0.0, 0.0, 43.0]], "atoms_A": [["Si", 3.476, 4.796, 11.099], ["Si", 0.227, 2.92, 11.099], ["Si", 3.476, 1.045, 11.099], ["Co", 2.393, 2.92, 10.332], ["Co", 5.641, 1.045, 10.332], ["Co", -0.856, 4.796, 10.332], ["Si", 4.558, 2.92, 9.565], ["Si", 1.31, 1.045, 9.565], ["Si", 1.31, 4.796, 9.565], ["Si", 5.641, 1.045, 8.034], ["Si", -0.856, 4.796, 8.034], ["Si", 2.393, 2.92, 8.034], ["Co", 1.31, 4.796, 7.267], ["Co", 4.558, 2.92, 7.267], ["Co", 1.31, 1.045, 7.267], ["Si", 3.476, 4.796, 6.5], ["Si", 0.227, 2.92, 6.5], ["Si", 3.476, 1.045, 6.5], ["Si", 3.614, 4.935, 29.843], ["Si", 0.366, 3.059, 29.843], ["Si", 3.614, 1.183, 29.843], ["Co", 1.448, 4.935, 30.61], ["Co", 4.697, 3.059, 30.61], ["Co", 1.448, 1.183, 30.61], ["Si", 5.78, 1.183, 31.377], ["Si", -0.717, 4.935, 31.377], ["Si", 2.531, 3.059, 31.377], ["Si", 4.697, 3.059, 32.908], ["Si", 1.448, 1.183, 32.908], ["Si", 1.448, 4.935, 32.908], ["Co", 2.531, 3.059, 33.675], ["Co", 5.78, 1.183, 33.675], ["Co", -0.717, 4.935, 33.675], ["Si", 3.614, 4.935, 34.442], ["Si", 0.366, 3.059, 34.442], ["Si", 3.614, 1.183, 34.442], ["C", 2.007, 4.012, 20.471], ["C", -0.314, 4.817, 20.467], ["C", -2.635, 5.62, 20.475], ["C", 4.791, 0.797, 20.469], ["C", 2.472, 1.601, 20.471], ["C", 0.15, 2.405, 20.473], ["C", 4.327, 3.209, 20.474], ["C", 2.471, 5.353, 20.472], ["C", 3.399, 0.53, 20.467], ["C", 1.078, 1.333, 20.477], ["C", 5.256, 2.138, 20.472], ["C", 2.935, 2.941, 20.468], ["C", 0.614, 3.745, 20.471], ["C", -1.707, 4.549, 20.472], ["Si", 4.693, 3.066, 23.851], ["Si", 1.442, 1.191, 23.847], ["Si", 1.446, 4.943, 23.853], ["Co", 2.526, 3.065, 24.498], ["Co", 5.774, 1.191, 24.503], ["Co", -0.723, 4.941, 24.495], ["Si", 3.609, 4.94, 25.256], ["Si", 0.361, 3.065, 25.256], ["Si", 3.608, 1.189, 25.256], ["Si", 5.778, 1.189, 26.787], ["Si", -0.719, 4.94, 26.783], ["Si", 2.529, 3.064, 26.785], ["Co", 3.611, 1.188, 27.553], ["Co", 3.612, 4.94, 27.552], ["Co", 0.363, 3.065, 27.553], ["Si", 4.694, 3.064, 28.297], ["Si", 1.445, 1.188, 28.298], ["Si", 1.446, 4.94, 28.298], ["Si", 2.397, 2.914, 17.091], ["Si", -0.85, 4.79, 17.094], ["Si", 5.643, 1.036, 17.091], ["Co", 4.564, 2.915, 16.445], ["Co", 1.316, 4.789, 16.439], ["Co", 1.315, 1.039, 16.447], ["Si", 3.481, 1.04, 15.687], ["Si", 0.232, 2.914, 15.686], ["Si", 3.482, 4.791, 15.686], ["Si", 1.312, 4.791, 14.155], ["Si", 1.312, 1.04, 14.159], ["Si", 4.561, 2.915, 14.158], ["Co", 3.479, 4.791, 13.39], ["Co", 3.478, 1.04, 13.39], ["Co", 0.229, 2.915, 13.39], ["Si", 2.395, 2.916, 12.645], ["Si", -0.853, 4.792, 12.645], ["Si", 5.644, 1.04, 12.645]]}, "run_times": ["r²SCAN+rVV10 relaxation of a bulk crystal, in our DFT code, 2 runs (3 to 4 atoms): 10 to 11 s each on 16 vCPUs (AMD EPYC).", "r²SCAN+rVV10 relaxation of the bulk crystals on their common plane lattice, in our DFT code (3 atoms): 28 s on 16 vCPUs (AMD EPYC).", "search for the stack's forms with the learned potentials PET-MAD-XS and PET-MAD, 2 runs (86 atoms): 535 to 684 s each on 16 vCPUs (AMD EPYC, Intel Xeon).", "r²SCAN+rVV10 relaxation of the stack, in our DFT code, 3 runs (86 atoms): 1,581 to 7,000 s each on 16 vCPUs (AMD EPYC, Intel Xeon).", "r²SCAN+rVV10 single point, in our DFT code, 3 runs (36 to 86 atoms): 531 to 1,754 s each on 16 vCPUs (AMD EPYC, AMD EPYC 9755, Intel Xeon).", "r²SCAN+rVV10 relaxation of one of the parted halves, in our DFT code, 2 runs (36 to 50 atoms): 108 to 258 s each on 16 vCPUs (Intel Xeon).", "rev-vdW-DF2 relaxation of a bulk crystal, in our DFT code (3 atoms): 7 s on 16 vCPUs (Intel Xeon).", "rev-vdW-DF2 single point, in our DFT code, 3 runs (36 to 86 atoms): 173 to 318 s each on 16 vCPUs (AMD EPYC, Intel Xeon).", "vdW-DF-cx relaxation of a bulk crystal, in our DFT code (3 atoms): 4 s on 16 vCPUs (AMD EPYC 9R45).", "vdW-DF-cx single point, in our DFT code, 3 runs (36 to 86 atoms): 232 to 307 s each on 16 vCPUs (AMD EPYC, Intel Xeon).", "r²SCAN transmission in our DFT code, 2 runs (140 atoms): 1,304 to 10,337 s each on 32 vCPUs (AMD EPYC, AMD EPYC 9755).", "PBEsol transmission in our DFT code, 2 runs (140 atoms): 739 to 3,096 s each on 32 vCPUs (AMD EPYC, Intel Xeon).", "LAK transmission in our DFT code, 2 runs (140 atoms): 489 to 13,917 s each on 32 vCPUs (AMD EPYC, AMD EPYC 9755)."]}